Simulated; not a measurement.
{"series": "SiF2N(CH3)2* → SiFN(CH3)2* + F*, on the clean faces of conductors", "what_changes": "the face", "about": "These values are gathered from the members' own records, and the series may have further members that aren't given here. A pair of members is compared in the methods that have both. The methods disagree on it if two put it in opposite orders, each by more than any stated margin, and it's otherwise too close to tell if one is within that margin. Signs are counted likewise. A percentage is null where the mean size is within the margin. Agreement between methods doesn't show that they're right.", "quantities": [{"quantity": "the reaction's energy, in eV", "methods_and_checks": ["Plane-wave PAW DFT. rev-vdW-DF2 made the structures and vibrations, from starts that learned potentials proposed, and r²SCAN+rVV10, optB88-vdW and RPBE are single points on those structures. optB88-vdW is close kin to rev-vdW-DF2, so their agreement shows little, and RPBE has no dispersion, so it binds large fragments too weakly. A star marks what is adsorbed. Each fragment is alone in its cell on a clean face, where a film that grows is crowded and rough. Energies are electronic, with no zero-point energy unless they say so. Against 9 binding energies of H, O and small molecules on Ru, Rh and Ir, derived from measurements, the mean absolute error was 0.33 eV (29% of the mean size) in rev-vdW-DF2, 0.49 (43%) in r²SCAN+rVV10, 0.33 (29%) in optB88-vdW and 0.29 (25%) in RPBE. In rev-vdW-DF2, all of them were too strong. RPBE's error is mostly that of NH₃ and two alkanes, which it binds too weakly or not at all. In rev-vdW-DF2, 7 differences between them of over 0.2 eV (0.61 on average) were 25% off, and 100% had the right sign. So rev-vdW-DF2 missed our pass mark (0.2 eV and 25%, with differences under 50% off and 85% right in sign). Trends between faces are barely tested. No measured case had a halogen, a precursor or a large ligand, or was on Mo or a compound."], "members": [{"member": "C49-TiSi₂(021)", "rev-vdW-DF2": 0.08, "r²SCAN+rVV10": 0.03, "optB88-vdW": 0.15, "RPBE": -0.03}, {"member": "C54-TiSi₂(111)", "rev-vdW-DF2": 0.81, "r²SCAN+rVV10": 0.94, "optB88-vdW": 0.84, "RPBE": 0.69}, {"member": "C54-TiSi₂(131)", "rev-vdW-DF2": -0.44, "r²SCAN+rVV10": -0.37, "optB88-vdW": -0.44, "RPBE": -0.53}, {"member": "CoSi(100)", "rev-vdW-DF2": 0.82, "r²SCAN+rVV10": 0.75, "optB88-vdW": 0.93, "RPBE": 0.84}, {"member": "CoSi₂(110)", "note": "SiFN(CH3)2* moves an atom of the slab by 1.32 Å, so it doesn't simply lie on the face as that was cut.", "rev-vdW-DF2": 0.6, "r²SCAN+rVV10": 0.71, "optB88-vdW": 0.55, "RPBE": 0.79}, {"member": "CoSi₂(111)", "rev-vdW-DF2": 0.79, "r²SCAN+rVV10": 0.84, "RPBE": 0.75}, {"member": "CsCl-type RuSi(110)", "rev-vdW-DF2": 0.77, "r²SCAN+rVV10": 0.97, "optB88-vdW": 0.66, "RPBE": 0.62}, {"member": "HfSi(210)", "rev-vdW-DF2": -0.2, "r²SCAN+rVV10": -0.15, "optB88-vdW": -0.19, "RPBE": -0.34}, {"member": "IrSi(011)", "rev-vdW-DF2": -0.23, "r²SCAN+rVV10": -0.21, "optB88-vdW": -0.18, "RPBE": -0.28}, {"member": "MnP-type RhSi(011)", "rev-vdW-DF2": -0.09, "r²SCAN+rVV10": 0.0, "optB88-vdW": -0.08, "RPBE": -0.15}, {"member": "Mo₃Si(110)", "rev-vdW-DF2": 0.44, "r²SCAN+rVV10": 0.52, "optB88-vdW": 0.47, "RPBE": 0.41}, {"member": "Mo₅Si₃(110)", "rev-vdW-DF2": 0.48, "r²SCAN+rVV10": 0.55, "optB88-vdW": 0.49, "RPBE": 0.14}, {"member": "NbSi₂(10-12)", "rev-vdW-DF2": 0.45, "r²SCAN+rVV10": 0.5, "optB88-vdW": 0.55, "RPBE": 0.6}, {"member": "NiSi(010)", "rev-vdW-DF2": -0.45, "r²SCAN+rVV10": -0.55, "optB88-vdW": -0.39, "RPBE": -0.51}, {"member": "NiSi(111)", "note": "SiFN(CH3)2* moves an atom of the slab by 0.8 Å, so it doesn't simply lie on the face as that was cut.", "rev-vdW-DF2": -0.2, "r²SCAN+rVV10": -0.35, "optB88-vdW": -0.12, "RPBE": -0.12}, {"member": "NiSi₂(111)", "rev-vdW-DF2": -0.04, "r²SCAN+rVV10": -0.04, "optB88-vdW": 0.0, "RPBE": -0.08}, {"member": "PtSi(011)", "rev-vdW-DF2": -0.11, "r²SCAN+rVV10": -0.15, "optB88-vdW": -0.05, "RPBE": -0.08}, {"member": "TaSi₂(10-12)", "rev-vdW-DF2": 0.55, "r²SCAN+rVV10": 0.68, "optB88-vdW": 0.64, "RPBE": 0.57}, {"member": "Ti₅Si₃(0001)", "note": "SiF2N(CH3)2* has no spin in r²SCAN+rVV10, which would make the slab a stronger magnet. Its energy includes rev-vdW-DF2's change with spin less the clean slab's, of -0.02 eV. SiF2N(CH3)2* had the program's warning on its electronic state: unconfirmed state. SiFN(CH3)2* has no spin in r²SCAN+rVV10, which would make the slab a stronger magnet. Its energy includes rev-vdW-DF2's change with spin less the clean slab's, of -0.01 eV. SiFN(CH3)2* had the program's warning on its electronic state: unconfirmed state. F* has no spin in r²SCAN+rVV10, which would make the slab a stronger magnet. Its energy includes rev-vdW-DF2's change with spin less the clean slab's, of -0.04 eV. F* had the program's warning on its electronic state: changed order, unconfirmed state.", "rev-vdW-DF2": -0.95, "r²SCAN+rVV10": -0.91, "optB88-vdW": -0.93, "RPBE": -0.63}, {"member": "ZrSi₂(021)", "rev-vdW-DF2": 0.05, "r²SCAN+rVV10": 0.05, "optB88-vdW": 0.15, "RPBE": 0.1}, {"member": "hexagonal MoSi₂(10-11)", "rev-vdW-DF2": 0.07, "r²SCAN+rVV10": 0.1, "optB88-vdW": 0.14, "RPBE": 0.1}, {"member": "tetragonal MoSi₂(110)", "rev-vdW-DF2": 0.63, "r²SCAN+rVV10": 0.67, "optB88-vdW": 0.66, "RPBE": 0.62}, {"member": "tetragonal MoSi₂(112)", "note": "SiFN(CH3)2* moves an atom of the slab by 1.57 Å, so it doesn't simply lie on the face as that was cut.", "rev-vdW-DF2": 0.22, "r²SCAN+rVV10": 0.26, "optB88-vdW": 0.2, "RPBE": 0.13}, {"member": "tetragonal WSi₂(112)", "rev-vdW-DF2": 0.3, "r²SCAN+rVV10": 0.37, "optB88-vdW": 0.33, "RPBE": 0.17}, {"member": "δ-Ni₂Si(100)", "rev-vdW-DF2": 0.67, "r²SCAN+rVV10": 0.69, "optB88-vdW": 0.73, "RPBE": 0.74}]}, {"quantity": "the barrier, as the rise from the reactants to the highest of them, the top and the products, in eV", "methods_and_checks": ["Plane-wave PAW DFT. rev-vdW-DF2 made the structures and vibrations, from starts that learned potentials proposed, and r²SCAN+rVV10, optB88-vdW and RPBE are single points on those structures. optB88-vdW is close kin to rev-vdW-DF2, so their agreement shows little, and RPBE has no dispersion, so it binds large fragments too weakly. A star marks what is adsorbed. Each fragment is alone in its cell on a clean face, where a film that grows is crowded and rough. Energies are electronic, with no zero-point energy unless they say so. Against 15 barriers of small molecules on Ru, Rh, Ir and NiAl, derived from measurements (three are those of functionals that match molecular beams, one of them RPBE), the mean absolute error was 0.41 eV (46% of the mean size) in rev-vdW-DF2, 0.50 (55%) in r²SCAN+rVV10, 0.35 (39%) in optB88-vdW and 0.16 (18%) in RPBE. On average rev-vdW-DF2 put the 7 from the gas 0.56 eV (77%) too low, the 5 splittings on the surface 0.29 eV (31%) too low and the 3 recombinations 0.28 eV (22%) too high. In rev-vdW-DF2, 29 differences between them of over 0.2 eV (0.87 on average) were 58% off, and 86% had the right sign. So rev-vdW-DF2 missed our pass mark (0.2 eV and 25%, with differences under 50% off and 85% right in sign). RPBE met it. Trends between faces are barely tested. No measured case had a halogen, a precursor or a large ligand, or was on Mo or a silicide."], "members": [{"member": "C49-TiSi₂(021)", "rev-vdW-DF2": 0.53, "r²SCAN+rVV10": 0.59, "optB88-vdW": 0.59, "RPBE": 0.38}, {"member": "C54-TiSi₂(111)", "rev-vdW-DF2": 0.85, "r²SCAN+rVV10": 0.94, "optB88-vdW": 0.84, "RPBE": 0.7}, {"member": "C54-TiSi₂(131)", "rev-vdW-DF2": 0.07, "r²SCAN+rVV10": 0.12, "optB88-vdW": 0.06, "RPBE": 0.04}, {"member": "CoSi(100)", "r²SCAN+rVV10": 1.09, "optB88-vdW": 1.2, "RPBE": 1.17}, {"member": "CoSi₂(110)", "note": "SiFN(CH3)2* moves an atom of the slab by 1.32 Å, so it doesn't simply lie on the face as that was cut.", "rev-vdW-DF2": 0.66, "r²SCAN+rVV10": 0.71, "optB88-vdW": 0.65, "RPBE": 0.79}, {"member": "CoSi₂(111)", "rev-vdW-DF2": 0.92, "r²SCAN+rVV10": 0.99, "optB88-vdW": 0.94, "RPBE": 0.92}, {"member": "CsCl-type RuSi(110)", "rev-vdW-DF2": 1.0, "r²SCAN+rVV10": 1.15, "optB88-vdW": 0.89, "RPBE": 0.66}, {"member": "HfSi(210)", "rev-vdW-DF2": 0.27, "r²SCAN+rVV10": 0.39, "optB88-vdW": 0.27, "RPBE": 0.26}, {"member": "IrSi(011)", "rev-vdW-DF2": 0.63, "r²SCAN+rVV10": 0.71, "optB88-vdW": 0.7, "RPBE": 0.75}, {"member": "MnP-type RhSi(011)", "rev-vdW-DF2": 0.62, "r²SCAN+rVV10": 0.76, "optB88-vdW": 0.65, "RPBE": 0.68}, {"member": "Mo₃Si(110)", "rev-vdW-DF2": 0.74, "r²SCAN+rVV10": 0.84, "RPBE": 0.85}, {"member": "Mo₅Si₃(110)", "rev-vdW-DF2": 0.86, "r²SCAN+rVV10": 0.94, "optB88-vdW": 0.87, "RPBE": 0.5}, {"member": "NbSi₂(10-12)", "rev-vdW-DF2": 1.09, "r²SCAN+rVV10": 1.23, "optB88-vdW": 1.14, "RPBE": 1.16}, {"member": "NiSi(010)", "rev-vdW-DF2": 0.49, "r²SCAN+rVV10": 0.51, "optB88-vdW": 0.52, "RPBE": 0.55}, {"member": "NiSi(111)", "note": "On the lowest proposed path DFT found no saddle, and its start relaxed straight to the products. SiFN(CH3)2* moves an atom of the slab by 0.8 Å, so it doesn't simply lie on the face as that was cut. ", "r²SCAN+rVV10": 0.88, "optB88-vdW": 0.79, "RPBE": 0.54}, {"member": "NiSi₂(111)", "rev-vdW-DF2": 0.73, "r²SCAN+rVV10": 0.74, "RPBE": 0.78}, {"member": "PtSi(011)", "rev-vdW-DF2": 0.95, "r²SCAN+rVV10": 1.04, "optB88-vdW": 1.0, "RPBE": 0.97}, {"member": "TaSi₂(10-12)", "rev-vdW-DF2": 1.14, "r²SCAN+rVV10": 1.3, "optB88-vdW": 1.16, "RPBE": 1.15}, {"member": "Ti₅Si₃(0001)", "note": "SiF2N(CH3)2* has no spin in r²SCAN+rVV10, which would make the slab a stronger magnet. Its energy includes rev-vdW-DF2's change with spin less the clean slab's, of -0.02 eV. SiF2N(CH3)2* had the program's warning on its electronic state: unconfirmed state. SiFN(CH3)2* has no spin in r²SCAN+rVV10, which would make the slab a stronger magnet. Its energy includes rev-vdW-DF2's change with spin less the clean slab's, of -0.01 eV. SiFN(CH3)2* had the program's warning on its electronic state: unconfirmed state. F* has no spin in r²SCAN+rVV10, which would make the slab a stronger magnet. Its energy includes rev-vdW-DF2's change with spin less the clean slab's, of -0.04 eV. F* had the program's warning on its electronic state: changed order, unconfirmed state. The top has no spin in r²SCAN+rVV10, which would make the slab a stronger magnet. Its energy includes rev-vdW-DF2's change with spin less the clean slab's, of -0.01 eV. The top had the program's warning on its electronic state: unconfirmed state. ", "rev-vdW-DF2": 0.55, "r²SCAN+rVV10": 0.69, "optB88-vdW": 0.56, "RPBE": 0.57}, {"member": "ZrSi₂(021)", "rev-vdW-DF2": 1.16, "r²SCAN+rVV10": 1.32, "optB88-vdW": 1.19, "RPBE": 1.3}, {"member": "hexagonal MoSi₂(10-11)", "note": "The top moves an atom of the slab by 0.94 Å, so it doesn't simply lie on the face as that was cut. ", "rev-vdW-DF2": 0.76, "r²SCAN+rVV10": 0.83, "optB88-vdW": 0.77, "RPBE": 0.87}, {"member": "tetragonal MoSi₂(110)", "r²SCAN+rVV10": 1.24, "RPBE": 0.94}, {"member": "tetragonal MoSi₂(112)", "note": "SiFN(CH3)2* moves an atom of the slab by 1.57 Å, so it doesn't simply lie on the face as that was cut.", "rev-vdW-DF2": 0.71, "r²SCAN+rVV10": 0.84, "optB88-vdW": 0.75, "RPBE": 0.65}, {"member": "tetragonal WSi₂(112)", "note": "The minimum just after the top lies 0.29 eV below the products apart, so the way back from there is that much higher.", "rev-vdW-DF2": 0.68, "r²SCAN+rVV10": 0.79, "optB88-vdW": 0.72, "RPBE": 0.63}, {"member": "δ-Ni₂Si(100)", "rev-vdW-DF2": 1.02, "r²SCAN+rVV10": 1.12, "optB88-vdW": 1.05, "RPBE": 1.2}]}]}